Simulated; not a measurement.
{"formula": "Gd3Cu4Sn4", "space_group": "Immm", "property": "Bader charges", "method": {"name": "r²SCAN, with Bader's analysis of the density", "program": "our DFT code", "known_error": "In our tests on over 100 crystals, our DFT code's and VASP's mean charges of an element differed by 0.01 e in the median, and by about 0.3 e at most, in perchlorates, where our DFT code's match a calculation with all the electrons."}, "notes": ["Sites are numbered by element in the order of the structure's list, and are given only where an element's atoms differ by 0.05 e or more.", "A Bader charge is not an oxidation state: in a salt it's usually smaller, and in an alloy it also counts how the atoms share the space.", "Our own script averages the atoms' charges, and gives any maximum of the density on a bond between two like atoms of a non-metal or metalloid to those atoms.", "Electrons between the atoms, as in an electride, count as an atom's unless the density has a maximum there.", "The values leave out spin–orbit coupling.", "The remaining notes are on the crystal's structure and ground state.", "r²SCAN can choose the wrong magnetic order in a metal."], "caution": "The crystal's structure or ground state is in some doubt; see the notes after the results.", "structure": {"cell": {"a": 4.488, "b": 6.937, "c": 14.773}, "sites": [["Gd", "2a", 0, 0, 0], ["Gd", "4j", 0.5, 0, 0.3677], ["Cu", "8l", 0, 0.3151, 0.3306], ["Sn", "4h", 0, 0.2017, 0.5], ["Sn", "4i", 0, 0, 0.2166]], "relaxed_in": "r²SCAN", "starting_structure": "a measured one from the Crystallography Open Database"}, "values": {"mean_charges_e": {"Gd": 1.49, "Cu": -0.35, "Sn": -0.77}, "charges_of_unlike_sites_e": {"Gd1": 1.45, "Gd2": 1.51, "Sn1": -0.99, "Sn2": -0.55}, "mean_basin_volumes_Å3": {"Gd": 18.7, "Cu": 16.4, "Sn": 27.0}}, "ground_state": {"method": "r²SCAN", "program": "our DFT code", "energy_above_hull_meV_per_atom": 0, "magnetic_order": "antiferromagnetic", "kind_of_order_is_decided_in_this_method": false}, "notes_on_the_results": {"notes": ["The remaining notes are on the crystal's structure and ground state.", "The magnetic order is undecided, since the lowest states are too close to rank with confidence."]}, "run_times": {"this_property": ["Our DFT code, r²SCAN single point with Bader charges (22 atoms, 216 k-points, spin-polarised): 4.3 min on 16 vCPUs (AMD EPYC)."]}}